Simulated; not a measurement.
{"what": "Decomposition of MoOBr4 in the gas", "formula": "MoOBr4", "about": "The first step by which one uncharged molecule falls into two, in the gas, which competes with atomic layer deposition. Routes of several steps, chains of radicals, reactions between molecules and those on surfaces weren't searched, and any of them can be far faster. The molecule is a precursor, a co-reactant or a possible by-product of a cycle that deposits a conductor, and may never have been made. Formulas show which atoms are joined, and no multiple bonds.", "method": {"program": "The DFT code, in Gaussian basis sets, with all electrons and scalar relativity (X2C), but for the values that are marked as in plane waves.", "search": "The learned potential OrbMol-v2 searched each species' shapes, conformers and spins. It also ranked the breaking of every bond outside a ring, and the usual eliminations, in which an atom or group moves through a ring of up to six to another that then leaves. It sought the saddles of up to six with low products. DFT followed the loss of each ligand from a metal, and what the potential found likeliest of the rest. Retro-ene steps, those that break two bonds of a ring, and most within one alkyl group weren't searched.", "structures": "The lowest few forms of each low spin, and the saddles, were relaxed in PBE0-D3(BJ), which also gave the harmonic vibrations. That used x2c-TZVPPall on C and H, and the energies' basis on other atoms.", "energies": "Single points on those structures, each with a search for lower electronic states, in x2c-TZVPPall (quadruple zeta from K on) with added diffuse functions, and with no counterpoise correction. Open shells are unrestricted, and so is a singlet where that lowers it. Each species has the spin that is lowest in ωB97M-V, which is the main method, and a saddle has the molecule's. ωB97M(2) is a double hybrid, which can fail badly for a partly filled d shell.", "CCSD(T)": "On restricted Hartree–Fock orbitals, in x2c-TZVPPall, plus MP2's change on going to x2c-QZVPPall with added diffuse functions. Hf to Hg instead have cc-pwCVTZ-PP and cc-pwCVQZ-PP, with core potentials. The valence is correlated, with any shells just under it. It isn't extrapolated to a complete basis.", "plane_waves": "Four functionals that are used on metals' surfaces are shown for comparison, and enter no rate. They are PAW single points on the same structures and spins, with 10 Å or more between periodic images, and cutoffs centred on 510 or 570 eV. RPBE has no dispersion, and optB88-vdW is close kin to rev-vdW-DF2, so their agreement shows little.", "thermal_terms": "An ideal gas of rigid rotors with unscaled harmonic vibrations, in one conformer. The entropy of modes under about 100 cm⁻¹ is damped by Grimme's formula. All the methods share these terms, and the spin–orbit shift.", "charges_and_bond_orders": "Intrinsic charges come from the DFT code's own form of intrinsic atomic orbitals, and bond orders are Wiberg–Mayer indices in similar orbitals.", "rates": "A channel with a saddle has transition-state theory's rate, with no tunnelling. One without is a rough ceiling, as no path was calculated: the equilibrium constant, times the rate at which its products would rejoin at every collision of hard spheres 5 Å across. That ceiling and kT/h cap every channel. A barrier to rejoining, a change of spin or the need to line up can make the real rate lower by powers of ten. Each is then slowed to 100 Pa of N2 by Lindemann and Hinshelwood's formula, with strong collisions and harmonic states. They're forward rates alone, and an error of 10 kJ/mol changes one 8-fold at 300 °C. The shared entropies' error can be tenfold too, and isn't in the spread."}, "check_against_measurements": "On 30 measured transition metals' bond enthalpies (nearly all to F, Cl or methyl, and none of them to Zr or Hf), ωB97M-V is off by a mean of 18 kJ/mol (4.8%), and passes the marks that were set beforehand. Those had too few cases like this molecule's fastest channel to check it. Against 5 measured rates of silanes' and aluminium alkyls' eliminations at high pressure, the rates were off by a mean factor of 18.1 in ωB97M-V, 19.8 in PBE0-D3(BJ) and 86.0 in r²SCAN-D4. As free-energy barriers, in ωB97M-V, 8 differences between them of over 0.2 eV (0.68 on average) were 29% off, and 100% had the right sign. So ωB97M-V missed our pass mark (tenfold, with differences under 50% off and 85% right in sign). No transition metal's rate was checked, nor the slowing at low pressure.", "searched": {"starts_of_the_molecule": 20, "channels_ranked_by_the_learned_potential": 3, "saddles_sought": 0, "saddles_that_it_found": 0}, "doubts": ["Some of these results are doubtful; see the notes after them."], "channels": [{"reaction": "MoOBr4 → MoOBr3 + Br", "how": "a ligand leaves the metal", "products_less_the_molecule": {"enthalpy_at_298_K_kJ_per_mol": {"ωB97M-V": 99.9, "PBE0-D3(BJ)": 133.9, "r²SCAN-D4": 159.5, "ωB97M(2)": 137.2, "CCSD(T)": 128.0}, "agreement": "They agree on its sign, and span 60 kJ/mol, or 60% of ωB97M-V's.", "the_same_in_plane_waves": {"rev-vdW-DF2": 178.6, "r²SCAN+rVV10": 165.3, "optB88-vdW": 175.4, "RPBE": 137.9}, "spin–orbit_shift_within_those_kJ_per_mol (self-consistent two-component PBE0's)": -14.6, "PBE0-D3(BJ)_entropy_at_298_K_and_1_bar_J_per_mol_K": 155}, "ceiling_on_the_forward_rate_at_300_°C": {"log10_per_s_in_100_Pa_of_N2": {"ωB97M-V": 4.3, "PBE0-D3(BJ)": 2.3, "r²SCAN-D4": 0.7, "ωB97M(2)": 2.1, "CCSD(T)": 2.7}, "in_ωB97M-V": {"at_high_pressure": {"log10_per_s": 8.6, "Arrhenius_energy_kJ_per_mol": 97, "log10_of_the_prefactor_per_s": 17.4}, "log10_of_the_share_of_10_Pa_of_this_reactant_that_this_step_alone_would_split_at_equilibrium": 0.0}}}, {"reaction": "MoOBr4 → MoBr4 + O", "how": "a ligand leaves the metal", "products_less_the_molecule": {"enthalpy_at_298_K_kJ_per_mol": {"ωB97M-V": 414.3, "PBE0-D3(BJ)": 427.1, "r²SCAN-D4": 475.8, "ωB97M(2)": 474.1, "CCSD(T)": 449.2}, "agreement": "They agree on its sign, and span 62 kJ/mol, or 15% of ωB97M-V's.", "the_same_in_plane_waves": {"rev-vdW-DF2": 543.8, "r²SCAN+rVV10": 481.4, "optB88-vdW": 531.5, "RPBE": 488.4}, "spin–orbit_shift_within_those_kJ_per_mol (self-consistent two-component PBE0's)": -0.1, "PBE0-D3(BJ)_entropy_at_298_K_and_1_bar_J_per_mol_K": 144}, "ceiling_on_the_forward_rate_at_300_°C": {"log10_per_s_in_100_Pa_of_N2": {"ωB97M-V": -20.5, "PBE0-D3(BJ)": -21.7, "r²SCAN-D4": -26.1, "ωB97M(2)": -26.0, "CCSD(T)": -23.7}, "in_ωB97M-V": {"at_high_pressure": {"log10_per_s": -20.5, "Arrhenius_energy_kJ_per_mol": 409, "log10_of_the_prefactor_per_s": 16.7}, "log10_of_the_share_of_10_Pa_of_this_reactant_that_this_step_alone_would_split_at_equilibrium": -13.2}}}], "these_channels_together": {"conditions": "10 Pa of the vapour in 100 Pa of N2. In ωB97M-V at 300 °C the fastest is MoOBr4 → MoOBr3 + Br, which has only a ceiling. It's for single molecules, with no oligomer counted.", "fastest_of_them_at_300_°C": "the same in every method", "log10_of_the_ceiling_on_the_forward_rate_per_s": {"100 °C": {"ωB97M-V": 0.8, "PBE0-D3(BJ)": -2.8, "r²SCAN-D4": -5.6, "ωB97M(2)": -3.1, "CCSD(T)": -2.1}, "200 °C": {"ωB97M-V": 3.0, "PBE0-D3(BJ)": 0.4, "r²SCAN-D4": -1.7, "ωB97M(2)": 0.2, "CCSD(T)": 0.9}, "300 °C": {"ωB97M-V": 4.3, "PBE0-D3(BJ)": 2.3, "r²SCAN-D4": 0.7, "ωB97M(2)": 2.1, "CCSD(T)": 2.7}, "400 °C": {"ωB97M-V": 5.0, "PBE0-D3(BJ)": 3.6, "r²SCAN-D4": 2.3, "ωB97M(2)": 3.4, "CCSD(T)": 3.8}}, "spread_across_methods_in_powers_of_ten": {"100 °C": 6.5, "200 °C": 4.7, "300 °C": 3.5, "400 °C": 2.8}, "°C_at_which_the_ceiling_on_the_forward_rate_reaches_0.01_per_s": {"ωB97M-V": "under 25", "PBE0-D3(BJ)": 120, "r²SCAN-D4": 190, "ωB97M(2)": 130, "CCSD(T)": 105}, "°C_at_which_MoOBr4 → MoOBr3 + Br_alone_would_split_1%_of_10_Pa_of_its_reactant_at_equilibrium": {"ωB97M-V": 50, "PBE0-D3(BJ)": 160, "r²SCAN-D4": 245, "ωB97M(2)": 170, "CCSD(T)": 140}}, "species": [{"species": "MoOBr4", "spin_in_ωB97M-V": "singlet", "in_PBE0-D3(BJ)": {"ligands": [{"ligand": "Br", "count": 4, "distances_Å": {"Mo–Br": [2.439]}, "summed_bond_order": 0.89, "intrinsic_charge_e": -0.24}, {"ligand": "O", "count": 1, "distances_Å": {"Mo–O": [1.633]}, "summed_bond_order": 2.02, "intrinsic_charge_e": -0.33}], "centre's_charge_e": {"intrinsic": 1.3, "Bader": 2.18}, "dipole_moment_D": 0.3, "highest_filled_level_eV": -7.97, "orbital_gap_eV": 2.43, "zero_point_energy_kJ_per_mol": 18.4, "entropy_at_298_K_J_per_mol_K": 423, "atoms_Å": "Mo 0.000 0.000 0.000; Br -0.203 1.586 -1.841; Br -1.881 1.166 1.023; Br -0.739 -1.971 1.231; Br 0.941 -1.550 -1.631; O 1.298 0.529 0.839"}}, {"species": "MoOBr3", "spin_in_ωB97M-V": "doublet", "spins_relaxed_in_DFT": ["doublet"], "in_PBE0-D3(BJ)": {"ligands": [{"ligand": "Br", "count": 3, "distances_Å": {"Mo–Br": [2.392]}, "summed_bond_order": 0.94, "intrinsic_charge_e": -0.29}, {"ligand": "O", "count": 1, "distances_Å": {"Mo–O": [1.641]}, "summed_bond_order": 2.02, "intrinsic_charge_e": -0.4}], "centre's_charge_e": {"intrinsic": 1.23, "Bader": 1.99}, "atoms_Å": "Mo 0.000 0.000 0.000; Br 0.833 -2.050 -0.910; Br -2.302 0.454 -0.465; Br -0.007 -0.426 2.354; O 1.002 1.288 -0.173"}}, {"species": "Br", "spin_in_ωB97M-V": "doublet"}, {"species": "MoBr4", "spin_in_ωB97M-V": "triplet", "spins_relaxed_in_DFT": ["singlet", "triplet"], "other_low_spins'_electronic_energies_over_it_kJ_per_mol": {"broken-symmetry singlet": {"ωB97M-V": 30.7, "PBE0-D3(BJ)": 33.8, "r²SCAN-D4": 39.0, "ωB97M(2)": 29.9}}, "in_PBE0-D3(BJ)": {"ligands": [{"ligand": "Br", "count": 4, "distances_Å": {"Mo–Br": [2.37]}, "summed_bond_order": 1.05, "intrinsic_charge_e": -0.24}], "centre's_charge_e": {"intrinsic": 0.96, "Bader": 1.61}, "atoms_Å": "Mo 0.000 0.000 0.000; Br -0.747 2.069 -0.884; Br 2.295 0.164 0.567; Br -0.293 -1.702 -1.622; Br -1.257 -0.531 1.937"}}, {"species": "O", "spin_in_ωB97M-V": "triplet", "other_low_spins'_electronic_energies_over_it_kJ_per_mol": {"broken-symmetry singlet": {"ωB97M-V": 85.8, "PBE0-D3(BJ)": 72.3, "r²SCAN-D4": 61.5, "ωB97M(2)": 87.5}}}], "relaxed_again_in_plane_waves": {"method": "From the same search, relaxed in rev-vdW-DF2 with the spin held, and with vibrations by finite differences. Its entropy is harmonic, at 1 bar, with softer modes raised to 50 cm⁻¹.", "species": [{"species": "MoOBr4", "in_rev-vdW-DF2": {"spin": "singlet", "entropy_at_298_K_J_per_mol_K": 431, "wavenumbers_cm⁻¹_(imaginary_as_negative)": "20 98 99 127 137 173 217 218 241 293 294 1008"}}]}, "notes_on_the_results": {"doubts": ["ωB97M-V's energy of MoOBr4 → MoOBr3 + Br is 28 kJ/mol below CCSD(T)'s 144 (both electronic), so the main value is unsure.", "ωB97M-V's energy of MoOBr4 → MoBr4 + O is 35 kJ/mol below CCSD(T)'s 454 (both electronic), so the main value is unsure."]}, "run_times": ["search over shapes, conformers and spins, with the learned potential OrbMol-v2, 3 runs (5 to 6 atoms): 21 to 32 s each on 4 vCPUs (AMD EPYC, Intel Xeon).", "rev-vdW-DF2 relaxations and vibrations in plane waves, in the DFT code (6 atoms): 448 s on 8 vCPUs (AMD EPYC).", "single points in four functionals in plane waves, in the DFT code, 6 runs (1 to 6 atoms): 57 to 360 s each on 8 vCPUs (AMD EPYC).", "PBE0-D3(BJ) relaxations and vibrations, in the DFT code, 2 runs (5 to 6 atoms): 640 to 6,472 s each on 8 vCPUs (AMD EPYC).", "single points in four functionals, with PBE0's charges and bond orders, in the DFT code, 3 runs (5 to 6 atoms): 180 to 580 s each on 8 vCPUs (AMD EPYC).", "survey of the ways to fall apart, with the learned potential OrbMol-v2 (6 atoms): 32 s on 4 vCPUs (AMD EPYC).", "PBE0 single points without and with spin–orbit coupling, in the DFT code, 5 runs (1 to 6 atoms): 3 to 548 s each on 4 vCPUs (AMD EPYC).", "CCSD(T) in a triple-zeta basis, and MP2 in a quadruple-zeta one, in the DFT code, 3 runs (5 to 6 atoms): 162 to 1,209 s each on 16 vCPUs (AMD EPYC).", "PBE0-D3(BJ) relaxations and vibrations, in the DFT code, 3 runs (1 to 5 atoms): 6 to 3,481 s each on 4 vCPUs (AMD EPYC).", "single points in four functionals, with PBE0's charges and bond orders, in the DFT code, 4 runs (1 to 5 atoms): 4 to 249 s each on 4 vCPUs (AMD EPYC).", "CCSD(T) in a triple-zeta basis, and MP2 in a quadruple-zeta one, in the DFT code, 2 runs (1 atoms): 3 to 4 s each on 4 vCPUs (AMD EPYC)."]}